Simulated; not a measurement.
{"formula": "AgAuSe2", "space_group": "P2_1/c", "property": "plasma frequency and Fermi velocity", "method": {"name": "r²SCAN", "program": "The DFT code and BoltzTraP2 26.3.1", "known_error": "In our tests on 28 metals, its plasma frequencies missed the measured ones by 13% in the median and were mostly too high, most of all in the magnets Fe and FeSn, at 1.7 and 2.6 times the measured."}, "notes": ["BoltzTraP2 interpolated the bands from 328 irreducible k-points. The sums over the Fermi surface are at 300 K, without spin–orbit coupling. The plasma frequency is Drude's, unscreened. All electrons are taken to have one mean free path λ, which isn't calculated. Correlations that make electrons heavier are left out.", "The remaining notes are on the crystal's structure and ground state.", "r²SCAN puts Cu's and Ag's filled d levels too high, so such a compound's gap is typically 0.6 to 1.1 eV too narrow, and can close."], "caution": "The crystal's structure or ground state is in some doubt; see the notes after the results.", "structure": {"cell": {"a": 6.399, "b": 4.638, "c": 6.557, "beta": 109.59}, "sites": [["Ag", "2a", 0, 0, 0], ["Au", "2d", 0.5, 0, 0.5], ["Se", "4e", 0.2703, 0.135, 0.738]], "relaxed_in": "r²SCAN", "starting_structure": "a calculated one, made by putting other elements into a structure from the Materials Project or the Crystallography Open Database and relaxing it with the learned potential PET-OMat"}, "values": {"plasma_frequency_eV": 2.05, "rms_fermi_velocity_1e5_m_per_s": 3.87, "resistivity_times_mean_free_path_1e-16_ohm_m2": 48.4, "lowest_plasma_frequency_eV": 1.19, "highest_plasma_frequency_eV": 3.09, "resistivity_times_mean_free_path_along_best_axis_1e-16_ohm_m2": 22.6, "resistivity_times_mean_free_path_along_worst_axis_1e-16_ohm_m2": 122}, "ground_state": {"method": "r²SCAN", "program": "dft", "energy_above_hull_meV_per_atom": 19, "magnetic_order": "none"}, "notes_on_the_results": {"notes": ["The plasma frequency is 3.09 eV at 7° from [10−1], 1.27 along b and 1.19 at 9° from [101], with a root mean square of 2.05. On their own k-mesh, these sums have 0.25 states per eV and atom at the Fermi level.", "The resistivity times λ is 22.6 × 10⁻¹⁶ Ω m² at 7° from [10−1], 105 along b and 122 at 8° from [101], with a harmonic mean of 48.4.", "The remaining notes are on the crystal's structure and ground state.", "The crystal lies 19 meV per atom above another structure of this formula, one from Alexandria in space group C2/m."]}, "run_times": {"this_property": ["r²SCAN single point with band energies, 3 runs (8 atoms, 252 k-points): from 13 s (bands at 124 k-points) to 24 s (bands at 320 k-points) on 16 vCPUs (AMD EPYC), summing to 51 s.", "BoltzTraP2, band interpolation and Boltzmann transport, 2 runs (8 atoms, 4 bands): 3 s (124 irreducible k-points) and 3 s (328 irreducible k-points) on 4 vCPUs (AMD EPYC).", "Together these used 14 vCPU-minutes."]}}